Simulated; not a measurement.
{"formula": "LiUI4", "space_group": "C2/m", "property": "electric field gradients and quadrupole couplings", "method": {"name": "r²SCAN+rVV10", "program": "dft", "known_error": "In our tests on 74 crystals, none a known magnet or with a U, 83 quadrupole couplings lay typically 10% from the measured ones, but small ones can be far off, and in four salts with nearly degenerate d orbitals Fe's Mössbauer splittings were mostly 1.6 to 3 times too large."}, "notes": ["The gradients are for atoms at rest. Vzz is the tensor's principal value of largest size. A coupling is the size of eQVzz/h, for the isotope's tabulated quadrupole moment Q (Stone, IAEA, INDC(NDS)-0833, 2021). A site's number counts its element's sites in the structure's order.", "Spin–orbit coupling is left out, which can move the gradients at and beside U and I. In our tests it moved some heavy elements' by next to nothing, and Bi's in Bi₂Se₃ by over half.", "The gradients are those of the magnetic state, whose order, uneven filling of the orbitals or slight distortion can give a site a gradient or an asymmetry that the structure's symmetry forbids. Where it makes a site's atoms differ, the largest is given. An NQR line leaves out the hyperfine field of that order, which would split it.", "The remaining notes are on the crystal's structure and ground state.", "A partly filled 5f shell has several states in r²SCAN, and a calculation can end in one that is up to 0.1 eV per atom above the lowest, with another gap and another ranking of the magnetic orders.", "The ground state's moments on uranium are the spins alone, without the orbital moments that spin–orbit coupling brings. The real moments on uranium, and their order, may be quite different, or they may vanish.", "r²SCAN puts the filled 5f levels of uranium too high and the empty ones too low, so the real gap may be much wider than r²SCAN's, as it was by 1.5 to 2 eV in our tests of three dioxides.", "With spin–orbit coupling a gap in r²SCAN+rVV10 is usually too narrow, so it needn't be nearer the real one than the gap without.", "r²SCAN+rVV10 can choose the wrong magnetic order, or give one to a crystal that really has none."], "values": {"sites": {"Li": {"Vzz_1e21_V_per_m2": 0.048, "asymmetry": 0.26, "isotope": "7Li", "quadrupole_coupling_size_MHz": 0.046, "highest_NQR_line_MHz": 0.023}, "U": {"Vzz_1e21_V_per_m2": null}, "I1": {"Vzz_1e21_V_per_m2": -8.29, "asymmetry": 0.08, "Vzz_axis": "towards a neighbouring Li", "isotope": "127I", "quadrupole_coupling_size_MHz": 138, "highest_NQR_line_MHz": 41.3}, "I2": {"Vzz_1e21_V_per_m2": -4.91, "asymmetry": 0.8, "Vzz_axis": "at 47° to its shortest bond (to Li)", "isotope": "127I", "quadrupole_coupling_size_MHz": 81.6, "highest_NQR_line_MHz": 22.3}}}, "structure": {"cell": {"a": 14.215, "b": 4.433, "c": 7.514, "beta": 99.61}, "sites": [["Li", "2a", 0, 0, 0], ["U", "2d", 0, 0.5, 0.5], ["I", "4i", 0.1309, 0, 0.3684], ["I", "4i", 0.3792, 0, 0.1187]], "relaxed_in": "r²SCAN+rVV10", "starting_structure": "a calculated one from the Alexandria database"}, "ground_state": {"method": "r²SCAN+rVV10", "program": "dft", "energy_above_hull_meV_per_atom": 50, "magnetic_order": "antiferromagnetic"}, "notes_on_the_results": {"notes": ["In 10²¹ V/m², Vzz comes out as −11.8 (asymmetry 0.32) at U. That isn't given as a value, since the f shell may be partly filled, and this calculation can't be relied on for which of its orbitals are filled.", "By Löwdin's projections, I1's p orbital along the axis of Vzz holds 1.82 electrons, and the two across it 1.72 each on average; I2's p orbital along the axis of Vzz holds 1.85 electrons, and the two across it 1.79 each on average. These counts move charge from anions to cations, so they compare only between sites with like neighbours, and to about 0.03 electron. In our tests an imbalance of under 0.2 electron followed the gradient poorly."]}, "run_times": {"this_property": ["r²SCAN+rVV10 single point with electric field gradients (12 atoms, 100 k-points, spin-polarised): 26 min on 16 vCPUs (Intel Xeon).", "r²SCAN+rVV10 single point (12 atoms, 100 k-points, spin-polarised): 17 min on 16 vCPUs (Intel Xeon).", "Together these used 11 vCPU-hours."]}}